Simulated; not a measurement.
{"formula": "Mn3CrO6", "space_group": "R-3", "property": "relaxed structure and formation energy", "method": {"name": "r²SCAN+U (U = 1.7 eV on Mn and 1 eV on Cr)", "program": "dft", "known_error": "On oxides and halides with a U in our tests, it missed measured formation enthalpies by 0.03 eV per atom and volumes by 1% on average. Its competing phases and elements may have used any of our builds. Put on one zero, their energies agreed within 0.13 meV per atom in nine of ten, but about one magnetic run in fifty ended in another state."}, "notes": ["A learned potential took the relaxation's first steps, and DFT finished it. No distortion of lower symmetry was looked for, except any that an order of spins or orbitals brings, so the crystal may be unstable against one.", "The hull is built from a list of measured and predicted phases of these elements, in the same method. Most of those were relaxed by a learned potential and then loosely by DFT, which in a few left the potential's cell as it was.", "The energies of the metals with a U, and of O₂, F₂ and Cl₂, each have a shift that is fitted to measured formation enthalpies.", "A label such as Cr1 counts that element's sites, in the structure's order.", "The formation energy is relative to Mn's fitted energy, Cr's fitted energy and O₂'s fitted energy.", "In our tests on oxides, the gap in r²SCAN with a U missed measured ones by 0.5 eV on average, and was about as often too wide as too narrow.", "r²SCAN+U can choose the wrong magnetic order, or give one to a crystal that really has none."], "caution": "Some of these results are doubtful; see the notes after them.", "values": {"formation_energy_eV_per_atom": -2.062, "energy_above_hull_meV_per_atom": 67, "band_gap_eV": 0.69, "gap_is_direct": true, "least_direct_gap_eV": 0.69, "density_g_per_cm3": 5.06, "volume_Å3_per_atom": 10.26, "magnetic_order": "ferromagnetic", "kind_of_order_is_decided_in_this_method": true, "net_moment_μB_per_formula_unit": 15.0, "dimensions_of_bonding": 3, "is_polar": false, "nearest_neighbours_Å": {"Mn–O": 1.92, "Cr–O": 1.96}, "neighbours": {"Mn": "6 O (4 at 1.92 to 1.97 and 2 at 2.28 to 2.32 Å)", "Cr1": "6 O at 1.96 Å [CrO₆ octahedron, angles 86 to 94°]", "Cr2": "6 O at 1.98 Å [CrO₆ octahedron, angles 84 to 96°]", "O1": "3 Mn (1 at 1.94, 1 at 1.97 and 1 at 2.32 Å) and 1 Cr at 1.98 Å", "O2": "3 Mn (1 at 1.92, 1 at 1.97 and 1 at 2.28 Å) and 1 Cr at 1.96 Å"}, "shortest_distances_of_other_pairs_Å": {"Mn–Cr": 2.97, "Mn–Mn": 3.09}, "lowest_mixture_of_other_formulas": [{"formula": "Mn2O3", "space_group": "Pbca", "share_of_atoms": 0.75, "formation_energy_eV_per_atom": -2.018, "structure_is_from": "the Materials Project"}, {"formula": "Cr2O3", "space_group": "R-3c", "share_of_atoms": 0.25, "formation_energy_eV_per_atom": -2.375, "structure_is_from": "the Materials Project"}], "energy_above_that_mixture_meV_per_atom": 45}, "structure": {"cell": {"a": 8.611, "c": 9.589}, "sites": [["Mn", "18f", 0.0376, 0.2796, 0.2011], ["Cr", "3a", 0, 0, 0], ["Cr", "3b", 0, 0, 0.5], ["O", "18f", 0.0028, 0.1983, 0.3929], ["O", "18f", 0.0035, 0.1804, 0.873]], "relaxed_in": "r²SCAN+U (U = 1.7 eV on Mn and 1 eV on Cr)", "before_relaxation": {"source": "a calculated one from the Open Quantum Materials Database", "space_group": "R-3", "cell": {"a": 8.626, "c": 9.698}, "sites": [["Mn", "18f", 0.0381, 0.2779, 0.2016], ["Cr", "3a", 0, 0, 0], ["Cr", "3b", 0, 0, 0.5], ["O", "18f", 0.0039, 0.2001, 0.3934], ["O", "18f", 0.0072, 0.182, 0.8718]]}}, "notes_on_the_results": {"notes": ["Through its 6 O, Mn shares edges with 4 Mn and 2 Cr, and corners with 4 Mn (Mn–O–Mn 121 to 135°) and 2 Cr. Through its 6 O, each Cr shares edges with 6 Mn, and corners with 6 Mn.", "The crystal lies 67 meV per atom above another structure of this formula, one from our own calculations in space group Ia-3. That structure has a formation energy of −2.129 eV per atom and 10.4 Å³ per atom, and is listed with 40 atoms in its primitive cell. On its own mesh of k-points, that structure's gap is 0.6 eV in r²SCAN+U (a full calculation may find another magnetic order, and a gap that differs by about 1 eV).", "The relaxed crystal is itself among the listed phases, one built by analogy with a form of Mn₃WO₆.", "Occupations of the d shells' natural orbitals, out of 1 for each spin, with U = 1 eV on Cr and 1.7 eV on Mn: Mn, majority 0.99 × 3, 0.98, 0.53 and minority 0.22, 0.12, 0.08, 0.07, 0.06; Cr1, majority 0.96 × 2, 0.94, 0.34 × 2 and minority 0.25 × 2, 0.10 × 3; Cr2, majority 0.97 × 2, 0.95, 0.33 × 2 and minority 0.23 × 2, 0.10 × 2, 0.07.", "The electrons with a U may settle in several states, and this is the lowest that a search found in this cell.", "The band gap is direct, at a point near k = (0.02, −0.01, 0.2). Both edges of the gap belong to the majority spin. Here k is in the reciprocal axes of the conventional cell."]}, "run_times": {"relaxation_and_ground_state": ["The learned potential PET-OMat, first guess at the structure, which DFT may not use (20 atoms): 9 s on 4 vCPUs (AMD EPYC).", "r²SCAN+U single point, 4 runs (20 atoms, spin-polarised): from 11 s (32 k-points, light settings) to 17 s (54 k-points) on 4 vCPUs (AMD EPYC), summing to 55 s.", "r²SCAN+U single point, 14 runs (spin-polarised): from 8 s (20 atoms, 108 k-points, light settings) to 21 s (40 atoms, 4×4×4 k-mesh, light settings) on 16 vCPUs (AMD EPYC), summing to 3.3 min.", "r²SCAN+U search for the lowest filling of the orbitals, 2 runs (20 atoms, 3×3×3 k-mesh, spin-polarised, light settings): 15 to 28 s each on 4 vCPUs (AMD EPYC).", "r²SCAN+U relaxation, 3 runs (20 atoms, 108 k-points, spin-polarised, 6 steps): 17 to 20 s each on 16 vCPUs (AMD EPYC), summing to 55 s.", "r²SCAN+U single point with band energies, 3 runs (20 atoms, 196 k-points, spin-polarised): from 19 s (bands at 42 k-points) to 27 s (bands at 113 k-points) on 16 vCPUs (AMD EPYC), summing to 65 s.", "Together these used 92 vCPU-minutes."]}}